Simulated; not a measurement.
{"formula": "V4GaC2Sb", "space_group": "P-6m2", "property": "magnetic moments under pressure", "method": {"name": "r²SCAN, from cells of slightly less and more volume with the shape and atoms relaxed, at 0 K", "program": "dft", "known_error": "In our tests of r²SCAN on three strongly magnetic metals, the net moment's fall with pressure was within 12% of the measured one in two of them, but three times too small in YFe₂, and in 29 crystals whose d ln m/d ln V was 1 or more, another meta-GGA found no magnetic order in half, and typically differed by a factor of two in the rest."}, "notes": ["The values leave out spin–orbit coupling.", "The remaining notes are on the crystal's structure and ground state.", "r²SCAN can give a metal moments that are too large, or that the real one lacks, and can choose the wrong order."], "caution": "The crystal's structure or ground state is in some doubt; see the notes after the results.", "values": {"log_moment_slope_with_log_volume": 5.29, "hydrostatic_bulk_modulus_GPa": 160}, "structure": {"cell": {"a": 3.06, "c": 12.552}, "sites": [["V", "2g", 0, 0, 0.3262], ["V", "2h", "1/3", "2/3", 0.1627], ["Ga", "1a", 0, 0, 0], ["C", "2i", "2/3", "1/3", 0.2446], ["Sb", "1d", "1/3", "2/3", 0.5]], "relaxed_in": "r²SCAN", "starting_structure": "a calculated one from the Open Quantum Materials Database"}, "ground_state": {"method": "r²SCAN", "program": "dft", "energy_above_hull_meV_per_atom": 107, "magnetic_order": "ferromagnetic", "kind_of_order_is_decided_in_this_method": false}, "notes_on_the_results": {"notes": ["With 2% less and more volume (steps of 0.02 in ln V), and the shape and atoms relaxed, in the same magnetic order, the pressure changes by +3.33 and −3.06 GPa, which is a bulk modulus of 160 GPa. Each 1% of volume changes a by 0.32% and c by 0.35%.", "The integral of the spin density's size, which is 0.25 μB per atom, changes by −11.28% when squeezed and by +9.88% when stretched, so d ln m/d ln V is 5.29. The net moment changes by −0.098 and +0.041 μB per formula unit.", "The remaining notes are on the crystal's structure and ground state.", "The magnetic order is undecided, since the lowest states are too close to rank with confidence."]}, "run_times": {"this_property": ["r²SCAN relaxation in a fixed cell, 5 runs (8 atoms, 1,024 k-points, spin-polarised): from 17 s (3 steps) to 51 s (4 steps) on 16 vCPUs, summing to 2.8 min."]}}